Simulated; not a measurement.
{"formula": "Bi2O2(SO4)", "space_group": "C2/c", "property": "point defect", "of": {"defect": "Mg on Bi's site"}, "method": {"name": "HSE06 supercell at one k-point, with the atoms held where r²SCAN left them after a search in PBEsol, and corrected for its size", "program": "VASP 6.6.1, with our DFT code for the band gap and the permittivities, and pydefect 0.10.1 for the correction", "known_error": "Only two deep acceptors' levels were checked, which were 0.06 and 0.13 eV deeper than measured."}, "notes": ["Charges from +3 to −1 were calculated, in a supercell of 90 atoms whose images lie 9.5 Å apart. There, at one mean-value k-point, away from Γ, VASP relaxed 13 defect structures with PBEsol, and then, with r²SCAN, the best at each charge that the defect held. A relaxation stops, often at its first step in the second functional, once it is predicted to gain under 4 meV more in the first or 8 meV in the second, and that gain is counted. One that runs out of steps may have up to 50 meV left. The size correction (after Kumagai and Oba) uses a static permittivity of 23 to 59 by axis.", "In such a compound of Bi, HSE06's gap may be too wide as well as too narrow, and the levels' depths err with it.", "The remaining notes are on the crystal's structure and ground state.", "With spin–orbit coupling a gap in r²SCAN is usually too narrow, so it needn't be nearer the real one than the gap without."], "caution": "Some of these results are doubtful; see the notes after them.", "values": {"host_band_gap_eV": 4.04, "stable_charges": null, "transition_levels": [{"charges": "+2/-1", "above_valence_band_eV": null, "below_conduction_band_eV": null}]}, "structure": {"cell": {"a": 14.227, "b": 4.229, "c": 8.191, "beta": 106.66}, "sites": [["Bi", "8f", 0.1678, -0.0115, 0.0833], ["S", "4e", 0, 0.4499, 0.25], ["O", "8f", 0.0084, 0.246, 0.4006], ["O", "8f", 0.09, 0.3561, 0.7826], ["O", "8f", 0.248, 0.4735, 0.622]], "relaxed_in": "r²SCAN", "starting_structure": "a calculated one from the Open Quantum Materials Database"}, "ground_state": {"method": "r²SCAN", "program": "our DFT code", "energy_above_hull_meV_per_atom": 0, "magnetic_order": "none"}, "notes_on_the_results": {"notes": ["VASP then ran HSE06 on three of the defect's structures and on the perfect cell, with the atoms held. Those are the states that were stable in r²SCAN or might become so, and the hybrid hasn't tested any other charge. The valence-band top is the perfect cell's highest level, moved by r²SCAN's step from its k-point to the true top, and the gap of 4.0 eV is HSE06's by our DFT code. These values leave out spin–orbit coupling, which narrows the ground state's gap by 0.65 eV.", "The study in r²SCAN has these doubts. The closed shell at a charge of +1 came out unstable beside a stable open one, from whose structure it wasn't started. So a lower form or spin of it may have been missed, and its energy and levels aren't settled. A charge of 0 may be stable too, since there is only a bound on its energy. The hybrid ran only on its structures, so a level beside a charge of +1 isn't settled here either.", "As the Fermi level rises through the gap, the defect's charge seems to go from +2 to −1. (+2/−1) isn't settled: at a charge of 0, the search for a trapped hole found only one that has at most a quarter of its orbital on any one atom, and whose depth this method can't give. Such a carrier can still be a small polaron that one atom shares with its neighbours. By r²SCAN or r²SCAN+rVV10, with the self-interaction taken out, most that we examined had over two thirds of their orbital on seven atoms. Whatever that state's energy, the charges +1 and −1 cross 0.67 eV above the valence-band top and 3.37 eV below the conduction-band bottom, so the acceptor level is at least that deep. The charge of +2 may not be stable at all, since the state at a charge of 0 may lie lower.", "Counting from the valence-band top, the study from r²SCAN's energies, in the same gap, has (+2/−1) unsettled at 0.67 eV. Not all of that study's levels are settled.", "At a charge of −1, it has 5 O at 2.04 to 2.16 Å, where Bi had 6 O at 2.24 to 2.65 Å (of which 2 O are now 2.77 to 3.16 Å away), and lies 0.6 Å off the site, and 2 O atoms have moved 0.7 to 0.8 Å towards the defect's site. At a charge of +2, with one unpaired electron and 92% of the atoms' spin on two O, it has 6 O at 1.99 to 2.35 Å, where Bi had 6 O at 2.24 to 2.65 Å (of which 1 O is now 3.29 Å away), and lies 0.8 Å off the site, and one O atom has moved 1.3 Å towards the defect's site.", "At a charge of +2, HSE06 leaves a force of 1.4 eV/Å, net of any in the perfect cell, on an atom, so that state might gain up to some tenths of an eV by relaxing.", "These further numbers aren't settled. By HSE06's own states, at +2, +1 and −1, (+2/−1) lies 0.79 eV above the valence-band top.", "Places off the site weren't searched at a charge of −1, and so small an ion may lie lower at one. Only the nearest neighbours are listed, so longer bonds may be left out.", "The remaining notes are on the crystal's structure and ground state.", "Without spin–orbit coupling, a wide gap in r²SCAN of an oxide of Bi is typically within about 10% of the measured edge of absorption."]}, "run_times": {"this_property": ["Our DFT code, r²SCAN single point (18 atoms, 36 k-points): 14 s on 4 vCPUs (Intel Xeon Platinum 8259CL).", "Our DFT code, HSE06 single point with band energies (18 atoms, 25 k-points, bands at 5 k-points): 57 s on 16 vCPUs (AMD EPYC).", "Our DFT code, r²SCAN single point with band energies (18 atoms, 80 k-points, bands at 4 k-points): 14 s on 4 vCPUs (AMD EPYC).", "Our DFT code, r²SCAN DFPT Γ-point phonons, permittivity and Born charges with their ground state (18 atoms, 36 k-points, further k-points of its own for the field's response): 30 s on 16 vCPUs (AMD EPYC).", "Our DFT code, r²SCAN DFPT Γ-point phonons with their ground state (18 atoms, 144 k-points): 60 s on 16 vCPUs (AMD EPYC).", "pydefect, finite-size charge corrections, 26 runs: 2 to 7 s each on 4 vCPUs, summing to 82 s.", "Its runs, timed or not, include those on the perfect crystal, and the semilocal search for the defect's structures."]}}